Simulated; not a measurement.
{"material": "amorphous Co₄₇Fe₃₀P₂₃", "nominal_atomic_percent": {"Co": 47.0, "Fe": 30.0, "P": 23.0}, "how_its_cells_were_made": "The learned potential PET-OMat-S 1.0 cooled 4 melts of about 100 atoms (starting temperature 1600 to 1700 K) at 17 to 18 K/ps, with its pressure corrected to DFT's, to 45% of their starting temperature, and then to 300 K in a few ps. VASP, in r²SCAN at one k-point, with collinear spin from a ferromagnetic start, then relaxed each glass's atoms and volume at 0 K. So fast a quench leaves more disorder than a real glass has, and the composition may really crystallise or unmix.", "cell": "Number 3 of 4. One cell's values scatter about the glass's.", "atoms_in_the_cell": {"Co": 47, "Fe": 30, "P": 23}, "structure": {"method": "A learned potential's quench, relaxed in r²SCAN by VASP.", "cubic_cell_side_angstrom": 10.401, "positions_angstrom": {"Co": [[2.04, 8.22, 5.06], [2.98, 3.8, 10.23], [8.29, 3.08, 7.21], [6.82, 6.26, 9.74], [4.29, 5.7, 9.29], [3.32, 5.87, 1.31], [2.09, 9.99, 3.28], [9.85, 4.53, 6.0], [8.77, 9.3, 1.97], [4.18, 7.48, 3.24], [6.26, 4.65, 7.77], [0.62, 4.24, 3.86], [2.82, 7.5, 7.63], [2.96, 0.42, 10.0], [6.98, 8.82, 10.17], [3.48, 6.15, 5.35], [5.24, 7.82, 8.46], [1.79, 2.3, 8.5], [10.08, 1.32, 7.77], [9.05, 7.43, 9.24], [4.32, 10.13, 7.8], [9.54, 9.36, 7.6], [3.09, 7.93, 10.19], [7.74, 7.13, 1.38], [0.06, 6.59, 4.81], [7.58, 8.97, 5.95], [9.11, 2.84, 9.78], [5.22, 4.57, 1.04], [6.48, 6.81, 6.26], [9.72, 5.98, 2.57], [4.56, 2.06, 1.16], [5.6, 4.72, 5.2], [8.03, 0.24, 4.0], [1.1, 6.65, 0.82], [9.83, 9.0, 5.07], [9.19, 5.46, 0.28], [4.58, 9.69, 3.88], [9.54, 2.43, 4.61], [3.99, 9.57, 1.56], [9.3, 1.26, 1.65], [5.92, 1.98, 7.41], [0.44, 8.15, 2.91], [8.33, 4.69, 4.03], [5.23, 3.34, 9.47], [1.02, 1.92, 3.13], [0.65, 6.04, 7.64], [9.59, 3.54, 1.98]], "Fe": [[1.97, 6.16, 3.35], [0.68, 4.46, 9.75], [5.25, 7.2, 0.86], [5.98, 0.98, 2.89], [4.44, 8.38, 6.09], [0.77, 9.96, 1.05], [3.81, 3.88, 7.33], [8.32, 7.59, 3.82], [7.12, 2.6, 5.15], [3.07, 3.77, 4.71], [0.66, 0.56, 5.48], [7.04, 2.46, 0.9], [8.75, 5.21, 8.33], [6.36, 8.91, 2.37], [8.36, 0.76, 6.25], [3.65, 1.53, 3.88], [3.29, 1.62, 6.47], [0.83, 8.43, 9.24], [5.77, 0.84, 9.81], [5.51, 3.36, 3.11], [7.45, 4.78, 1.74], [1.02, 2.27, 0.55], [8.98, 7.0, 6.55], [6.35, 6.22, 3.29], [1.26, 2.84, 6.01], [9.1, 10.39, 9.91], [6.69, 9.98, 7.91], [1.89, 10.04, 7.39], [5.78, 0.34, 5.58], [2.91, 3.51, 2.29]], "P": [[6.12, 8.23, 4.51], [9.8, 7.9, 0.8], [10.25, 10.34, 3.3], [0.68, 8.04, 6.79], [2.11, 6.12, 9.31], [7.85, 2.62, 3.03], [4.74, 9.33, 9.93], [3.91, 1.88, 8.69], [7.27, 4.12, 9.79], [2.68, 1.07, 1.78], [7.4, 7.84, 8.02], [7.26, 0.2, 1.14], [1.59, 5.23, 5.79], [4.23, 5.26, 3.3], [3.04, 10.16, 5.34], [0.88, 0.36, 9.29], [1.06, 4.6, 1.59], [4.65, 6.09, 7.13], [7.88, 1.41, 8.54], [0.0, 3.53, 7.89], [7.67, 4.95, 6.1], [4.94, 2.64, 5.45], [2.46, 8.07, 2.0]]}}, "density": {"method": "The volume that VASP's r²SCAN gave after the learned potential's quench.", "known_error": "Against 31 measured amorphous metals it was 3% high on average, and its root-mean-square error in a change was 9%.", "g_per_cm3": 7.61}}